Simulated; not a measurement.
{"material": "amorphous In₇₁Si₂₉ oxide", "nominal_atomic_percent": {"In": 26.84, "O": 62.19, "Si": 10.96}, "how_its_cells_were_made": "The learned potential PET-MAD-S 1.6 cooled 6 melts of about 100 atoms (starting temperature 3400 to 4000 K) at 74 to 89 K/ps, with its pressure corrected to DFT's, to 45% of their starting temperature, and then to 300 K in a few ps. VASP, in r²SCAN+rVV10 without spin, then relaxed each glass's atoms and volume at 0 K. Springs kept the hot anions from pairing. So fast a quench leaves more disorder than a real glass has, and the composition may really crystallise or unmix.", "cell": "Number 6 of 6. One cell's values scatter about the glass's.", "atoms_in_the_cell": {"In": 28, "O": 64, "Si": 11}, "structure": {"method": "A learned potential's quench, last relaxed in r²SCAN+rVV10 by our DFT code.", "cubic_cell_side_angstrom": 10.974, "positions_angstrom": {"In": [[2.91, 5.27, 2.27], [6.66, 5.8, 3.22], [4.13, 5.11, 5.61], [3.84, 6.58, 8.49], [9.14, 1.37, 1.54], [10.2, 3.65, 9.91], [5.38, 0.27, 0.41], [8.39, 9.64, 0.04], [10.27, 5.0, 1.95], [9.96, 2.73, 6.62], [1.23, 1.9, 2.1], [1.87, 3.78, 7.81], [5.55, 0.47, 6.16], [6.88, 9.93, 3.05], [4.09, 2.5, 3.66], [6.01, 3.36, 1.31], [10.73, 0.65, 9.59], [3.21, 10.2, 7.78], [0.34, 8.46, 8.55], [3.93, 8.14, 0.47], [6.09, 7.85, 5.93], [4.15, 8.64, 3.6], [1.91, 7.48, 5.91], [7.12, 4.72, 6.78], [10.01, 10.64, 4.81], [9.56, 7.57, 5.98], [0.56, 9.53, 1.96], [7.43, 2.23, 8.99]], "O": [[6.03, 1.78, 4.57], [1.42, 10.36, 9.15], [10.24, 10.5, 0.39], [7.43, 0.19, 1.26], [5.05, 7.9, 9.72], [9.7, 0.71, 6.72], [8.27, 0.61, 3.93], [8.81, 6.23, 3.0], [10.96, 4.11, 3.64], [3.35, 10.54, 5.71], [3.9, 7.44, 5.3], [7.73, 2.84, 2.66], [8.63, 7.73, 10.47], [6.55, 10.03, 9.99], [1.15, 5.49, 1.05], [4.22, 1.11, 7.66], [0.17, 6.3, 5.31], [10.69, 7.67, 1.97], [0.89, 4.91, 9.46], [3.03, 6.3, 10.42], [0.29, 2.41, 8.47], [9.27, 5.13, 0.1], [8.34, 2.98, 5.31], [8.2, 8.72, 2.0], [8.73, 3.71, 8.02], [7.27, 0.51, 7.62], [10.54, 2.92, 1.13], [2.2, 9.45, 0.7], [7.25, 8.19, 8.25], [0.66, 3.8, 6.08], [0.31, 8.74, 6.5], [6.11, 4.76, 4.94], [5.49, 1.82, 9.88], [10.77, 0.42, 2.77], [9.63, 8.64, 4.11], [1.61, 1.03, 0.14], [7.5, 5.82, 9.26], [3.79, 10.53, 10.05], [9.42, 10.09, 8.73], [5.04, 9.56, 1.78], [2.55, 8.23, 7.92], [6.77, 5.72, 1.05], [5.78, 9.87, 4.82], [9.07, 1.77, 10.2], [5.24, 9.44, 7.55], [5.38, 6.12, 7.19], [1.99, 9.35, 3.8], [3.6, 3.13, 5.57], [8.46, 9.52, 6.22], [0.68, 7.49, 10.27], [2.58, 5.64, 7.09], [3.51, 3.4, 8.92], [2.71, 0.85, 3.42], [2.64, 3.27, 2.27], [9.67, 7.08, 8.1], [4.93, 4.53, 2.64], [2.27, 5.35, 4.33], [0.87, 0.39, 5.31], [7.8, 6.57, 5.99], [7.16, 3.67, 10.62], [5.94, 3.11, 7.72], [3.51, 7.21, 2.2], [4.99, 1.7, 1.83], [6.18, 7.71, 3.75]], "Si": [[9.3, 7.78, 2.76], [8.64, 10.62, 7.37], [4.7, 2.41, 8.54], [8.34, 7.21, 9.0], [0.78, 4.86, 4.81], [5.99, 8.97, 8.92], [7.66, 5.23, 10.79], [2.19, 10.82, 4.6], [1.38, 6.08, 10.51], [2.27, 10.65, 10.58], [7.58, 2.12, 4.16]]}}, "density": {"method": "The volume that VASP's r²SCAN+rVV10 gave after the learned potential's quench.", "known_error": "It was 4% from the measured density (root mean square) in 45 oxide glasses and dense films.", "g_per_cm3": 5.71}, "thermal_conductivity": {"method": "Calculated by the harmonic theory of Allen and Feldman, in r²SCAN+rVV10 without spin, by our plane-wave PAW DFT code. That relaxed the cell's atoms again at its volume, to 0.003 eV/Å, and found its force constants by perturbation theory, at 500 eV and Γ. They were interpolated to 4×4×4 wavevectors, with the long-ranged forces of the Born charges. A mode's diffusivity sums its couplings to the others by the heat flux, and we gave that sum's delta function a Gaussian's standard deviation of 1.1 meV, which is four spacings of the lower half of the modes. The modes have Bose–Einstein statistics, and the structure is frozen at every temperature. Anharmonicity, the long free paths of sound waves, any electrons' heat and a film's interfaces are left out.", "known_error": "It usually reads low, and it failed its check on films. For about 55 bulk oxide glasses at room temperature, it gave a median 0.8 of the measured value, and 0.65 to 1.1 for eight in ten. About a quarter of those were measured as diffusivities, which we multiplied by our own heat capacities. For 19 oxide and nitride films the median was 0.8 too, but that range was 0.5 to 1.6, and it predicted the changes between one laboratory's films no better than assuming none. In–Zn and In–Ga–Zn oxides read 0.45 to 0.75, and no oxide of Hf or Zr could be checked. Other temperatures are nearly unchecked, and the cold values can be much lower still, as Si₃N₄'s was at 100 K.", "at_300_k_w_per_m_k": 0.684, "along_x_y_and_z_at_300_k_w_per_m_k": [0.73, 0.631, 0.69], "by_temperature_w_per_m_k": {"100 K": 0.404, "150 K": 0.52, "200 K": 0.596, "250 K": 0.648, "300 K": 0.684, "400 K": 0.729, "500 K": 0.754, "600 K": 0.769}}, "dielectric_response": {"method": "Perturbation theory in r²SCAN+rVV10 by our DFT code, on a shifted 2×2×2 mesh, with the ions' part from the harmonic modes at Γ. One soft mode can dominate that part in a cell.", "known_error": "These weren't themselves checked against measurements. In 356 oxide cells both constants were a median 2% above those of a method in VASP, whose static constant erred by about 25% against measured oxides. That one was 1.6 to 1.8 times too high for five of nine films with much La or Zr, and only 0.4 to 0.6 of the four highest measured constants, those of Nb₂O₅, SrTa₂O₆, LaLuO₃ and a bismuth borate.", "electronic_dielectric_constant": 3.76, "static_dielectric_constant": 13.9, "mean_born_charges_e": {"In": 3.28, "O": -1.98, "Si": 3.21}}, "run_times": ["r²SCAN+rVV10 relaxation, perturbation theory with a field and Allen–Feldman sums in our DFT code (103 atoms): 652 s on 16 vCPUs (AMD EPYC)."]}